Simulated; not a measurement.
{"formula": "SrAgF4", "space_group": "I4_1/a", "property": "altermagnetism and spin splitting", "method": {"name": "r²SCAN", "program": "dft", "known_error": "Its classing of a given order agreed with a second analysis for all 137 antiferromagnets in our tests, so it is as sure as the calculated order and structure."}, "notes": ["The remaining notes are on the crystal's structure and ground state.", "r²SCAN can choose the wrong magnetic order, or give one to a crystal that really has none."], "caution": "The crystal's structure or ground state is in some doubt; see the notes after the results.", "values": {"is_altermagnet": false, "largest_spin_moment_within_a_sphere_μB": 0.57}, "structure": {"origin_choice": 2, "cell": {"a": 5.982, "c": 10.001}, "sites": [["Ag", "4a", 0, 0.25, 0.125], ["Sr", "4b", 0, 0.25, 0.625], ["F", "16f", 0.1348, 0.0679, 0.8403]], "relaxed_in": "r²SCAN", "starting_structure": "a calculated one from the Alexandria database"}, "ground_state": {"method": "r²SCAN", "program": "dft", "energy_above_hull_meV_per_atom": 85, "magnetic_order": "antiferromagnetic"}, "notes_on_the_results": {"notes": ["In the calculated order, spins are opposed in all of the Ag–Ag pairs at 3.90 Å. The real crystal's pattern can be another.", "It isn't an altermagnet, since an inversion takes one spin's atoms to the other's, which makes the two spins' bands the same at every k-point. None of the orders that were searched is one.", "The remaining notes are on the crystal's structure and ground state.", "The crystal lies 85 meV per atom above another structure of this formula, one built by analogy with a form of SrCuF₄, in space group I4/mcm.", "Without a U, the gap in r²SCAN of a compound with moments on an open d shell can be several times too narrow."]}}